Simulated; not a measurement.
{"material": "amorphous SiO₂/largely crystalline HfO₂ with an oxide layer of C, at 10.9×10¹⁴ cations/cm²", "family": "thinner and thicker dipole layers between amorphous silica and largely crystalline hafnia", "design": {"dopant": "C", "codopant": null, "share": 50, "cations": 12}, "added_cations_1e14_per_cm2": {"C": 10.88}, "method": "Learned potentials made this structure. NEP89 quenched the two films, and PET-MAD relaxed them, and then, with every mass set to 25 u, melted the middle of the stack at 5000 K, held it at 3200 K for 4.5 ps, cooled it to 1400 K in 9 ps and then to 100 K, and relaxed it. r²SCAN at 500 eV (PAW, Γ point, dipole correction) then relaxed it for up to 12 steps, towards 0.12 eV/Å. Atoms tagged 0 stayed where the potentials put them, and those tagged 2 moved as one body. The undoped stacks' and crystalline oxides' values were calculated beforehand in the DFT code, with the same PAW files. A threshold shift is the vacuum step of a blank, which is the same stack with a layer of HfO₂, less this stack's. In trials with C alone, at eight cations a cell, no chain of bonds joined the silica to the hafnia in 12 of 16 cells. The shift of such a cell is that of two separate faces with the oxide between them, and not of a bonded gate stack. About half of the carbon was free CO₂. The blank's layer has as many cations as this one. What HSE06 adds to the blank is taken from a blank with eight. No cell was tested for whether bonds still join the silica to the hafnia.", "check_against_measurements": "At this dose the method failed its check. With La, Al and Y, mean shifts from the blank were 0.37 V off, where predicting no shift gives 0.29, though the three came out in the measured order. From the stack with no layer, which wasn't the check's zero, they were 0.20 V off. The measured values were interpolated or scaled from other doses, and the other elements and quantities are unchecked at this one. No measured shift was compared for C.", "limits": "There is no silicon channel, gate metal or fixed charge, and the layer was put at the interface by hand. The potentials have no explicit long-range electrostatics. PET-MAD's energies favour large dipoles more than r²SCAN's do, so it probably exaggerates differences between layers. The slab's free faces can set its gap. The melt's height is fixed by an assumed volume for each oxide, which the added thickness mostly repeats.", "note": "This is one small glass. Its step scatters from glass to glass by 0.6 to 1.2 V, depending on the layer, so only the mean of many is a prediction. A state's shares are as the DFT code divides it among the atoms, and another division would give other shares.", "zero_of_the_shifts": "The blank only adds HfO₂ to HfO₂, which should shift nothing, yet its vacuum step lies 0.41 ± 0.05 V from that of the stack with no layer, for an unknown cause. So the zero of these shifts is unsure by about that much, and those from the blank were mostly more negative than the measured ones.", "left_out_of_the_mean_because": "the gap was under 0.2 eV", "r2SCAN": {"vacuum_step_hafnia_less_silica_eV": 0.702, "slab_gap_eV": 0.001, "highest_filled_state_shares": {"O": 1.0, "Si": 0.0, "Hf": 0.0, "C": 0.0}, "lowest_empty_state_shares": {"O": 1.0, "Si": 0.0, "Hf": 0.0, "C": 0.0}, "threshold_shift_V": -1.759, "largest_force_left_eV_per_angstrom": 0.587, "dopants": {"C": {"effective_coordination_number": 1.75, "oxygen_bond_angstrom": 1.152, "share_of_its_oxygens_on_Si": 0.0, "share_of_its_oxygens_on_Hf": 0.14}}, "Si_O_Si_bridges": 47, "oxygens_on_one_Si": 2, "O_O_bonds": 2}, "structure_from_the_learned_potentials": {"cell_angstrom": [10.5, 10.5, 32.0], "elements": "O Si O O Si O O O Si O O O Si Si O O Si O O Si Si Si O O O O O O O Si Si O O Si O Si Si O Si O O O O O O O Si O O Si O Si O Si O Si O O O Si O O O Si O O Si Si O O O O O O Hf O O Hf O Hf O Hf O O Hf O O O O O O Hf O O Hf Hf O O Hf O Hf O O O O O O Hf Hf Hf O Hf O Hf Hf O Hf O O O O Hf O O O Hf Hf O O Hf O O O Hf O O Hf O O O Hf O O O O O O O O O O O O C C O C O O C O O C O C O O O O C O C C O O O O C C C", "tags": "111010011110011110000000011011011100110100001000111110100110100100001011222122221211212122112121111122112111112221121122112212211222121112221221111111111111111111111111111111111111", "positions_angstrom": [[0.339, 8.526, 12.254], [9.72, 9.63, 11.88], [5.987, 6.197, 8.998], [5.727, 4.44, 7.227], [3.798, 8.163, 11.618], [9.86, 3.636, 5.827], [4.069, 10.345, 7.566], [7.742, 7.824, 10.358], [0.713, 1.691, 11.778], [6.805, 3.83, 9.568], [4.97, 8.187, 12.798], [3.89, 1.062, 5.224], [5.192, 7.603, 6.012], [6.114, 0.982, 10.779], [0.89, 4.69, 9.868], [3.209, 5.747, 9.007], [1.605, 5.974, 9.142], [2.062, 2.992, 5.576], [9.553, 6.292, 5.985], [6.739, 4.906, 8.385], [4.602, 10.347, 6.021], [10.162, 10.208, 6.453], [0.714, 2.523, 7.764], [4.682, 3.587, 5.139], [3.867, 2.398, 7.482], [8.33, 9.157, 12.578], [2.239, 1.411, 12.217], [0.279, 1.008, 5.656], [8.899, 2.286, 9.027], [8.566, 8.7, 9.266], [3.622, 2.554, 5.862], [1.239, 7.258, 10.084], [4.831, 1.333, 11.719], [7.124, 8.616, 11.629], [6.201, 0.14, 6.188], [4.479, 6.776, 8.855], [1.08, 7.217, 11.7], [0.588, 1.508, 10.182], [4.22, 1.172, 8.508], [3.167, 1.069, 9.728], [7.399, 4.626, 5.251], [4.439, 8.884, 5.314], [8.222, 4.952, 7.698], [5.248, 6.187, 5.217], [5.684, 1.23, 9.222], [1.017, 6.368, 7.693], [5.783, 4.693, 5.635], [9.318, 7.638, 8.321], [0.249, 5.875, 12.1], [0.027, 4.502, 11.255], [3.232, 9.66, 11.548], [3.377, 0.741, 11.308], [10.192, 0.591, 12.406], [8.778, 4.847, 6.152], [6.365, 9.91, 11.04], [7.301, 9.563, 6.691], [8.658, 9.953, 5.912], [0.473, 3.237, 12.16], [6.169, 7.474, 12.34], [10.303, 7.266, 7.077], [7.404, 1.895, 11.146], [10.142, 0.188, 8.007], [4.367, 7.405, 7.382], [8.06, 3.045, 10.184], [7.586, 9.566, 8.294], [0.325, 8.695, 6.423], [10.347, 1.604, 8.775], [0.586, 2.57, 6.148], [8.974, 4.162, 10.922], [6.732, 8.081, 6.289], [9.473, 9.644, 10.26], [4.317, 7.77, 10.139], [8.792, 9.483, 24.846], [5.293, 6.76, 25.045], [1.794, 8.235, 26.431], [7.044, 8.116, 22.974], [3.535, 1.839, 26.855], [0.04, 0.398, 25.325], [5.286, 4.231, 24.849], [0.04, 5.647, 25.332], [7.164, 1.003, 19.195], [5.295, 8.234, 26.436], [3.543, 2.858, 22.981], [3.13, 9.252, 18.3], [7.041, 0.396, 25.332], [3.545, 0.148, 23.18], [7.039, 1.836, 26.86], [7.034, 5.388, 23.175], [0.043, 9.53, 26.798], [1.791, 6.76, 25.043], [7.052, 2.866, 22.979], [8.8, 3.973, 22.692], [1.79, 1.511, 25.039], [8.794, 5.345, 21.234], [8.787, 2.983, 26.436], [1.796, 9.228, 22.688], [8.811, 0.085, 21.242], [1.835, 6.758, 15.446], [7.047, 1.402, 21.568], [8.285, 2.879, 17.053], [1.787, 2.982, 26.432], [7.046, 9.53, 26.808], [5.293, 7.812, 21.173], [0.078, 0.963, 19.073], [3.542, 7.09, 26.855], [7.584, 8.11, 15.43], [5.268, 0.095, 21.214], [5.297, 3.981, 22.693], [0.052, 1.392, 21.572], [3.544, 6.637, 21.564], [0.039, 1.835, 26.856], [3.541, 5.647, 25.33], [8.792, 6.761, 25.044], [3.549, 1.403, 21.57], [1.794, 3.979, 22.688], [8.79, 1.513, 25.043], [0.041, 6.637, 21.558], [8.789, 7.804, 21.164], [3.545, 9.532, 26.807], [0.044, 7.088, 26.859], [1.816, 0.099, 21.22], [8.797, 9.216, 22.696], [5.298, 9.481, 24.85], [5.291, 1.509, 25.046], [1.872, 9.03, 14.987], [8.794, 8.234, 26.433], [7.04, 5.646, 25.333], [0.048, 2.854, 22.982], [3.541, 5.388, 23.181], [3.54, 0.397, 25.329], [7.03, 4.278, 26.81], [1.797, 9.482, 24.846], [3.948, 1.982, 18.531], [5.287, 2.984, 26.435], [8.807, 2.54, 21.172], [0.059, 0.14, 23.178], [5.293, 9.231, 22.689], [8.781, 4.233, 24.852], [7.045, 7.086, 26.861], [1.787, 4.231, 24.849], [7.036, 6.644, 21.564], [0.033, 4.278, 26.806], [3.536, 4.282, 26.807], [7.034, 0.144, 23.171], [10.3, 3.91, 17.562], [3.542, 8.108, 22.972], [5.27, 5.352, 21.226], [0.045, 5.38, 23.175], [3.78, 4.334, 15.024], [5.372, 0.886, 17.066], [3.541, 7.091, 19.029], [6.166, 0.315, 14.204], [3.585, 4.674, 11.899], [6.252, 1.46, 14.356], [3.337, 8.182, 18.673], [1.805, 5.359, 21.23], [8.184, 7.122, 15.396], [2.614, 7.227, 12.239], [1.796, 7.817, 21.161], [4.472, 5.189, 15.385], [2.974, 1.272, 15.619], [8.802, 6.137, 15.391], [1.931, 1.648, 15.278], [5.162, 6.04, 15.771], [0.114, 6.736, 19.06], [1.795, 2.548, 21.169], [5.303, 2.546, 21.189], [7.78, 9.521, 18.17], [0.215, 6.964, 17.969], [4.655, 1.44, 17.785], [7.144, 6.233, 17.983], [7.476, 0.002, 18.684], [7.074, 6.421, 19.082], [0.878, 2.018, 14.966], [0.045, 8.107, 22.97], [6.348, 2.606, 14.506], [4.459, 4.14, 11.251], [9.289, 3.408, 17.295], [0.299, 0.494, 18.071], [1.854, 7.892, 15.204]]}, "structure_after_r2SCAN": {"cell_angstrom": [10.5, 10.5, 32.0], "elements": "O Si O O Si O O O Si O O O Si Si O O Si O O Si Si Si O O O O O O O Si Si O O Si O Si Si O Si O O O O O O O Si O O Si O Si O Si O Si O O O Si O O O Si O O Si Si O O O O O O Hf O O Hf O Hf O Hf O O Hf O O O O O O Hf O O Hf Hf O O Hf O Hf O O O O O O Hf Hf Hf O Hf O Hf Hf O Hf O O O O Hf O O O Hf Hf O O Hf O O O Hf O O Hf O O O Hf O O O O O O O O O O O O C C O C O O C O O C O C O O O O C O C C O O O O C C C", "tags": "111010011110011110000000011011011100110100001000111110100110100100001011222122221211212122112121111122112111112221121122112212211222121112221221111111111111111111111111111111111111", "positions_angstrom": [[0.37, 8.528, 12.264], [9.739, 9.618, 11.892], [5.991, 6.201, 8.987], [5.727, 4.44, 7.227], [3.792, 8.188, 11.589], [9.86, 3.636, 5.827], [4.069, 10.345, 7.566], [7.731, 7.825, 10.362], [0.712, 1.691, 11.78], [6.805, 3.83, 9.56], [4.954, 8.295, 12.776], [3.89, 1.062, 5.224], [5.192, 7.603, 6.012], [6.114, 1.0, 10.789], [0.894, 4.693, 9.868], [3.206, 5.759, 9.01], [1.602, 5.98, 9.146], [2.062, 2.992, 5.576], [9.553, 6.292, 5.985], [6.739, 4.906, 8.385], [4.602, 10.347, 6.021], [10.162, 10.208, 6.453], [0.714, 2.523, 7.764], [4.682, 3.587, 5.139], [3.867, 2.398, 7.482], [8.35, 9.14, 12.59], [2.239, 1.424, 12.206], [0.279, 1.008, 5.656], [8.895, 2.279, 9.027], [8.564, 8.696, 9.27], [3.622, 2.554, 5.862], [1.231, 7.26, 10.088], [4.826, 1.316, 11.728], [7.135, 8.635, 11.635], [6.201, 0.14, 6.188], [4.479, 6.776, 8.855], [1.097, 7.211, 11.707], [0.583, 1.505, 10.182], [4.22, 1.172, 8.508], [3.163, 1.1, 9.72], [7.399, 4.626, 5.251], [4.439, 8.884, 5.314], [8.222, 4.952, 7.698], [5.248, 6.187, 5.217], [5.68, 1.23, 9.227], [1.017, 6.368, 7.693], [5.783, 4.693, 5.635], [9.318, 7.638, 8.321], [0.264, 5.872, 12.103], [0.03, 4.506, 11.254], [3.193, 9.667, 11.481], [3.369, 0.752, 11.296], [10.202, 0.583, 12.409], [8.778, 4.847, 6.152], [6.403, 9.936, 11.042], [7.301, 9.563, 6.691], [8.658, 9.953, 5.912], [0.451, 3.232, 12.158], [6.144, 7.551, 12.389], [10.303, 7.266, 7.077], [7.396, 1.924, 11.151], [10.142, 0.188, 8.007], [4.367, 7.405, 7.382], [8.062, 3.054, 10.178], [7.586, 9.566, 8.294], [0.325, 8.695, 6.423], [10.347, 1.604, 8.775], [0.586, 2.57, 6.148], [8.981, 4.177, 10.898], [6.732, 8.081, 6.289], [9.482, 9.624, 10.27], [4.346, 7.78, 10.131], [9.467, 9.377, 24.781], [5.968, 6.654, 24.98], [2.469, 8.128, 26.366], [7.715, 8.02, 22.913], [4.21, 1.732, 26.79], [0.715, 0.292, 25.26], [5.961, 4.125, 24.784], [0.715, 5.541, 25.267], [7.897, 0.954, 19.059], [5.97, 8.127, 26.371], [4.215, 2.754, 22.9], [3.561, 8.747, 18.083], [7.716, 0.29, 25.267], [4.224, 0.036, 23.093], [7.714, 1.73, 26.795], [7.713, 5.279, 23.106], [0.718, 9.423, 26.733], [2.466, 6.654, 24.978], [7.716, 2.76, 22.918], [9.466, 3.884, 22.634], [2.465, 1.404, 24.974], [9.468, 5.261, 21.161], [9.462, 2.877, 26.371], [2.469, 9.134, 22.622], [9.479, -0.002, 21.149], [2.395, 7.513, 15.471], [7.713, 1.318, 21.512], [8.769, 2.742, 16.451], [2.462, 2.876, 26.368], [7.721, 9.424, 26.744], [5.967, 7.726, 21.094], [0.809, 1.032, 18.93], [4.218, 6.984, 26.79], [6.9, 8.526, 15.464], [5.964, 0.005, 21.135], [5.964, 3.878, 22.628], [0.718, 1.312, 21.532], [4.219, 6.541, 21.514], [0.714, 1.729, 26.791], [4.216, 5.541, 25.265], [9.467, 6.654, 24.979], [4.21, 1.309, 21.495], [2.463, 3.882, 22.63], [9.465, 1.407, 24.978], [0.719, 6.547, 21.508], [9.458, 7.72, 21.093], [4.22, 9.426, 26.742], [0.719, 6.982, 26.794], [2.462, 0.014, 21.162], [9.467, 9.13, 22.627], [5.973, 9.375, 24.785], [5.966, 1.403, 24.981], [2.44, 9.65, 14.593], [9.469, 8.128, 26.368], [7.715, 5.539, 25.268], [0.714, 2.753, 22.94], [4.215, 5.277, 23.109], [4.215, 0.29, 25.264], [7.706, 4.172, 26.745], [2.472, 9.375, 24.781], [4.209, 1.229, 18.984], [5.962, 2.878, 26.37], [9.474, 2.464, 21.112], [0.716, 0.032, 23.109], [5.966, 9.14, 22.621], [9.456, 4.127, 24.787], [7.72, 6.98, 26.796], [2.462, 4.125, 24.784], [7.709, 6.557, 21.517], [0.708, 4.172, 26.741], [4.211, 4.175, 26.742], [7.714, 0.043, 23.096], [10.508, 4.116, 17.126], [4.215, 8.003, 22.907], [5.951, 5.263, 21.165], [0.711, 5.274, 23.107], [3.443, 4.689, 14.975], [5.664, 0.375, 17.39], [4.187, 6.705, 18.982], [6.687, 1.091, 14.248], [3.436, 4.38, 11.917], [6.494, 2.234, 14.327], [3.869, 7.737, 18.543], [2.469, 5.274, 21.172], [7.546, 7.613, 15.146], [2.64, 7.226, 12.219], [2.474, 7.736, 21.072], [4.267, 5.362, 15.437], [3.53, 1.786, 15.666], [8.206, 6.705, 14.837], [2.437, 1.994, 15.342], [5.082, 6.045, 15.906], [0.653, 6.8, 19.024], [2.448, 2.471, 21.106], [5.975, 2.466, 21.098], [8.748, 9.441, 18.276], [0.609, 7.142, 17.953], [4.954, 0.797, 18.196], [7.745, 5.939, 17.943], [8.338, -0.068, 18.698], [7.712, 6.203, 19.035], [1.338, 2.198, 15.036], [0.721, 8.01, 22.901], [6.305, 3.381, 14.398], [4.424, 4.182, 11.227], [9.638, 3.432, 16.784], [1.244, 0.68, 17.95], [2.423, 8.583, 15.033]]}, "run_times": ["melt and quench of 2 cells with the learned potential PET-MAD, 64 runs (180 atoms): 2,877 to 6,051 s each on 4 vCPUs (AMD EPYC, Intel Xeon).", "r²SCAN relaxation, 117 runs (180 atoms): 285 to 1,718 s each on 16 vCPUs (AMD EPYC, Intel Xeon).", "HSE06 single point, 3 runs (180 atoms): 545 to 676 s each on 16 vCPUs (AMD EPYC).", "r²SCAN relaxation, 4 runs (180 atoms): 902 to 1,943 s each on 16 vCPUs (AMD EPYC, Intel Xeon)."]}